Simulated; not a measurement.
{"title": "Electromigration: the electrons' wind on dissolved Ir as it jumps into a vacancy of Nb", "method": "Plane-wave PAW DFT, at 570 eV with a Fermi–Dirac smearing of 0.1 eV and no spin–orbit coupling, in a cell of 64 sites at the cold lattice. r²SCAN relaxed this named jump's ends, from shaken starts, and its path, by a nudged elastic band of five images, and searched its start and top for lower electronic states. Other routes through the crystal weren't searched here. On a spline through that band, and with no further relaxation, 11 images (half of them by symmetry) gave self-consistent Hamiltonians on 5×5×5 k-points, which the program projected on s, p and d orbitals on 2×2×2. The highest energy is that of a parabola through the top three. The wind is from our own script, and not from that program. It sets each Hamiltonian into the infinite crystal, solves for the scattered waves at the Fermi level (broadened by 0.06 eV) to all orders, fills them as a current would with one relaxation time for all, and sums their work on the atom and its yielding neighbours. Between images it interpolates the Hamiltonians by a cubic, and takes more points of that wherever the force peaks. PBEsol, RPBE and LAK take the same path, scaled to each one's own volume of the crystal, and start from the same spin state. This is a jump in the bulk, whereas atoms in a thin line mostly move along its boundaries and faces. LAK's energies aren't given.", "our tests": "From cells of 64 sites to ones of 108 or 125, r²SCAN's K changed by 1 to 11% for the own atoms of Al, Cu and Mo, by 9 µΩ·cm (over half of a value near zero) for Rh's, and by 40% for Ni in NiAl. From about 100 sites to twice as many, it changed by 7% for that jump and by 4% for one of Al in CuAl2. Twice as many images changed it by 2% or less for Mn in Cu and Nb in Al3Nb, by 3 and 12 µΩ·cm (17% and nearly all, of values near zero) for Ir in IrAl and Rh in RhSi, and by 6 to 48% for Co in Cu, Rh, Ir, W and Co2Si, whose electronic state seems to switch on the way. A band of 11 images changed it by at most 5% in five crooked jumps, and twice the broadening raised Mo's by 11%. On unrelaxed jumps in PBEsol, a rough second route through the program's own linear response gave the force at the top within about 15% in Cu and Al and 35% in Mo. The single relaxation time is untested, and matters most where electrons and holes nearly cancel.", "lab check": "This method missed its lab check. Against 14 firmly measured effective charges times resistivities, nearly all in noble or simple metals, the main method had the wrong sign in 1 (sodium, whose cold cell distorted), and erred by a factor of 1.7 on average, with a wrong sign counted as tenfold. Against 14 less certain ones it had the wrong sign in 4, and the factor was 3.3. In transition metals its sign was wrong in 3 of 4. Most measurements include the direct force, and laboratories differ severalfold. We found none for Ru, Mo, Rh, Ir, W or a compound.", "host": {"formula": "Nb", "structure": "bcc", "space group": "Im-3m (229)", "a, b and c in r²SCAN, Å": [3.304, 3.304, 3.304]}, "jump": {"sites": "from the Nb site to another", "length, Å": 2.86, "in units of a, b and c": [0.5, 0.5, 0.5]}, "result": {"about": "K is the current's work over the whole jump, divided by the jump's length, the charge e and the current density. It's negative where the atom is pushed along the electrons' flow, towards the anode, and K over the metal's resistivity is the wind's part of this jump's effective charge Z*. The field's direct force isn't in it. An element's measured Z* combines all the jumps that carry it through the crystal, and a solute's also has the flow of vacancies around it.", "the wind's coefficient K, in µΩ·cm, for a current along the jump": {"r²SCAN": 80, "PBEsol": 71, "RPBE": 79, "LAK": 94}, "K with the Fermi level 0.05 eV lower and higher, in r²SCAN": [73, 86], "direction": "As calculated, with the current along the jump, the wind pushes it against the electrons' flow in each method, and their range is 28% of their mean. K's real sign may be the opposite, since this method often had the wrong sign against the few, uncertain measurements in transition metals.", "the size of its mean force at 10 MA/cm², in r²SCAN, eV/µm": 0.08, "the highest energy over the start, with no current, eV": {"r²SCAN": 1.59, "PBEsol": 1.56, "RPBE": 1.4}, "rates": {"about": "The common logarithm of (kT/h) exp(−E/kT), per second, for this jump once the vacancy is there, with the highest energy as E. The prefactor is assumed, so it may be a power of ten or two off. In our tests, larger cells changed such barriers by up to 7%, or by up to about 2.5 powers of ten at 105 °C.", "105 °C": {"r²SCAN": -8.3, "PBEsol": -7.9, "RPBE": -5.8}, "400 °C": {"r²SCAN": 1.2, "PBEsol": 1.5, "RPBE": 2.7}}}, "along the path, in r²SCAN": {"the atom's progress along the jump at each image, Å": [-0.08, 0.15, 0.44, 0.79, 1.13, 1.43, 1.73, 2.07, 2.42, 2.71, 2.94], "energy at each image, eV": [0.0, 0.19, 0.73, 1.35, 1.57, 1.59, 1.57, 1.35, 0.73, 0.19, 0.0], "K in each stretch between images, µΩ·cm": [-49, 5, 107, 135, 137, 136, 135, 107, 5, -49], "its nearest atoms in r²SCAN, Å": {"at the start": ["1 Nb at 2.75", "1 Nb at 2.80", "5 Nb at 2.81", "1 Nb at 3.22", "2 Nb at 3.23", "2 Nb at 3.26", "1 Nb at 3.27"], "at the top": ["6 Nb at 2.74"]}, "the whole defect's resistivity, µΩ·cm per at.%": {"by our script, with Ziman's formula, along the jump": {"at the start": 7.13, "at the middle image": 9.69}, "at the start, as a mean over directions": {"by that formula": 6.91, "by the program's own solver, in r²SCAN": 7.0}}}, "series": ["The electrons' wind on dissolved Ir in conductors for wiring", "The electrons' wind on atoms that jump 2.86 Å into a vacancy of Nb"], "structures, in r²SCAN": {"crystal": {"primitive vectors, Å": [[-1.6522, 1.6522, 1.6522], [1.6522, -1.6522, 1.6522], [1.6522, 1.6522, -1.6522]], "atoms, Å": ["Nb 0 0 0"], "supercell, in primitive vectors": [[4, 0, 0], [0, 4, 0], [0, 0, 4]]}, "the jump's two sites, Å": [[0.0, 0.0, 0.0], [1.6522, 1.6522, 1.6522]], "the atom and its nearest at the start, from its first site": ["Ir -0.045 -0.047 -0.046", "Nb -1.637 -1.635 -1.636", "Nb 1.59 -1.631 1.592", "Nb -1.631 1.59 1.59", "Nb 1.591 1.59 -1.635", "Nb 1.627 -1.644 -1.645", "Nb -1.645 -1.645 1.629", "Nb -1.644 1.625 -1.648", "Nb 3.169 0.109 0.112", "Nb 0.107 3.171 0.108", "Nb 0.107 0.106 3.176", "Nb -0.008 -3.31 -0.011", "Nb -3.309 -0.01 -0.013", "Nb -0.012 -0.012 -3.315", "Nb -3.304 -3.306 -0.012", "Nb -0.014 -3.306 -3.306", "Nb -3.309 -0.014 -3.307"], "the atom and its nearest at the top, from its first site": ["Ir 0.826 0.826 0.826", "Nb 1.605 -1.679 1.605", "Nb 0.047 3.331 0.047", "Nb 3.335 0.05 0.049", "Nb -1.682 1.602 1.603", "Nb 1.603 1.603 -1.686", "Nb 0.049 0.049 3.339", "Nb 0.066 3.202 3.202", "Nb 1.586 -1.549 -1.549", "Nb -1.55 -1.55 1.585", "Nb 3.203 3.203 0.066", "Nb -1.551 1.584 -1.551", "Nb 3.204 0.068 3.204", "Nb 3.242 3.241 3.235", "Nb -1.59 -1.59 -1.583", "Nb 1.638 5.007 1.64", "Nb 0.014 -3.355 0.012", "Nb 1.642 1.641 5.008", "Nb 5.01 1.641 1.643", "Nb 0.01 0.011 -3.356", "Nb -3.358 0.011 0.009"]}, "run_times": ["r²SCAN relaxation of the perfect crystal (1 atoms): 4 s on 8 vCPUs (AMD EPYC).", "r²SCAN relaxations and nudged elastic band in the DFT code (63 atoms): 3,614 s on 16 vCPUs (AMD EPYC).", "r²SCAN single points along a jump, with their models in local orbitals, in the DFT code (63 atoms): 1,300 s on 16 vCPUs (Intel Xeon 6975P-C).", "PBEsol stresses of the perfect crystal, for its volume, in the DFT code (1 atoms): 7 s on 8 vCPUs (AMD EPYC).", "PBEsol single points along a jump, with their models in local orbitals, in the DFT code (63 atoms): 571 s on 16 vCPUs (AMD EPYC).", "RPBE stresses of the perfect crystal, for its volume, in the DFT code (1 atoms): 7 s on 8 vCPUs (AMD EPYC).", "RPBE single points along a jump, with their models in local orbitals, in the DFT code (63 atoms): 620 s on 16 vCPUs (AMD EPYC).", "LAK stresses of the perfect crystal, for its volume, in the DFT code (1 atoms): 10 s on 8 vCPUs (AMD EPYC).", "LAK single points along a jump, with their models in local orbitals, in the DFT code (63 atoms): 805 s on 16 vCPUs (AMD EPYC 9R45).", "r²SCAN residual resistivity in the DFT code (63 atoms): 236 s on 16 vCPUs (Intel Xeon)."]}